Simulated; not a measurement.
{"material": "amorphous Hf₅₉Ge₂₂Ta₁₉ oxide", "family": "optical oxide films and glasses", "design": {"base": "Hf", "second": "Ta", "second_percent": 19, "third": "Ge", "third_percent": 22, "fourth": null, "fourth_percent": 0}, "nominal_atomic_percent": {"Ge": 7.11, "Hf": 19.06, "O": 67.69, "Ta": 6.14}, "method": "One cell of this glass, which learned potentials quenched from the melt and DFT then relaxed. One cell's values scatter about the glass's. Springs kept the hot anions from pairing. So fast a quench leaves more disorder than a real glass has, and the composition may really crystallise or unmix. VASP then calculated the cells in r²SCAN+rVV10 at one k-point, without spin. A cell counts as relaxed if no force is over 0.15 eV/Å. A learned potential proposes how the ions follow a strain or a field, and directions in which it slides are pinned. That can leave one cell's modulus a fifth too high. The moduli are Voigt's averages, an upper bound. Neighbours are counted within 1.32 times the cation's usual distance to its three nearest anions, and their means are over the cations. The mean bond length averages each kind of bond's median. The formation energy is from the elements' crystals and molecules, whose runs had their own cutoff and k-meshes, with no correction. The electrons' responses are plain r²SCAN's. The spectrum is of independent electrons on a finer mesh, with the empty bands raised by HSE06's shift. Tauc's line is fitted where α is 30,000 to 200,000 per cm, and no gap is given where it ends well below the cells' lowest transitions. The index is at 633 nm, from ε∞ in a finite field, with that spectrum's dispersion.", "check_against_measurements": {"summary": "Against measurements on dense films and bulk glasses of oxides and oxynitrides, this method's mean error, and its root-mean-square error in a change, were: density 1% low and 5% (45 cases); Young's modulus 18% low and 21% (29 cases); index 1% high and 3% (34 cases); dielectric constant κ 3% low and 37% (76 cases); Tauc gap 13% low and 23% (31 cases, and 1 with no value). Over amorphous materials of all sorts, they were 1% high and 2% for 50 bond lengths, and 1% high and 13% for 53 coordination numbers. No formation energy or thermal conductivity was compared.", "properties": {"density": {"bar": "met", "least_change_taken_as_resolved": "12%"}, "Young's modulus": {"bar": "missed, with an error in a change of 21% (23% among films), against a bar of 11% and 64% for predicting no change", "least_change_taken_as_resolved": "26%"}, "refractive index": {"bar": "missed, with an error in a change of 4.1% among films, against a bar of 3.5% and 19% for predicting no change", "least_change_taken_as_resolved": "7%"}, "dielectric constant κ": {"bar": "missed, with an error in a change of 37% (45% among films), against a bar of 15% and 90% for predicting no change", "least_change_taken_as_resolved": "57%"}, "Tauc gap": {"bar": "missed, with an error in a change of 23%, against a bar of 9% and 39% for predicting no change", "least_change_taken_as_resolved": "26%"}, "mean bond length": {"bar": "missed, with an error in a change of 2.7% among films, against a bar of 2% and 22% for predicting no change", "least_change_taken_as_resolved": "4%"}, "mean coordination number": {"bar": "missed, with an error in a change of 13% (15% among films), against a bar of 10% and 69% for predicting no change", "least_change_taken_as_resolved": "17%"}}}, "atoms_in_the_cell": {"Ge": 7, "Hf": 19, "O": 67, "Ta": 6}, "density_g_per_cm3": 8.079, "youngs_modulus_gpa": 108.822, "mean_coordination": 5.812, "mean_bond_length_angstrom": 2.02, "formation_energy_ev_per_atom": -3.16, "static_dielectric_constant": 16.055, "refractive_index": 2.031, "tauc_gap_ev": 5.192, "bulk_modulus_gpa": 92.755, "shear_modulus_gpa": 41.711, "electronic_dielectric_constant": 4.003, "hse06_gap_between_levels_at_gamma_ev": 5.299, "failures": [], "structure_from_the_learned_potential": {"cubic_cell_side_angstrom": 10.793, "positions_angstrom": {"Ge": [[1.147, 4.215, 5.262], [1.927, 10.11, 6.804], [4.089, 2.989, 7.29], [6.851, 4.035, 2.388], [4.595, 10.108, 2.834], [4.328, 4.905, 10.173], [8.133, 6.607, 1.024]], "Hf": [[8.576, 7.395, 4.205], [0.629, 6.498, 2.407], [4.638, 0.406, 9.08], [3.7, 8.019, 9.47], [1.199, 2.212, 8.59], [9.978, 3.15, 3.534], [9.666, 0.604, 5.988], [7.593, 5.723, 8.756], [4.431, 8.646, 6.194], [3.051, 5.739, 7.112], [2.915, 1.854, 4.398], [9.389, 3.66, 7.373], [6.66, 2.669, 9.993], [10.367, 9.828, 9.179], [10.293, 1.033, 0.87], [0.228, 7.706, 6.235], [7.608, 9.006, 7.311], [6.426, 1.222, 6.07], [0.18, 6.022, 9.356]], "O": [[4.799, 9.563, 4.459], [7.093, 7.574, 8.533], [4.716, 4.558, 6.537], [2.248, 8.388, 6.3], [9.066, 10.414, 7.649], [2.577, 2.874, 2.48], [3.54, 4.29, 8.726], [8.893, 6.215, 10.308], [3.547, 9.722, 7.903], [9.261, 6.633, 2.343], [1.995, 8.646, 10.259], [8.395, 9.458, 9.796], [10.578, 7.233, 4.341], [7.224, 8.081, 0.954], [1.313, 5.89, 6.049], [6.152, 10.339, 2.014], [4.24, 6.553, 10.638], [2.693, 6.201, 2.568], [8.408, 0.23, 1.38], [2.178, 3.578, 6.831], [0.572, 6.029, 0.499], [3.818, 4.065, 0.849], [5.917, 10.277, 7.192], [8.156, 3.536, 9.006], [6.847, 2.798, 1.163], [1.157, 0.003, 8.231], [4.626, 2.131, 10.384], [4.41, 7.175, 7.793], [8.088, 9.069, 3.407], [7.834, 10.531, 5.435], [9.409, 1.073, 3.844], [6.474, 1.278, 4.016], [1.417, 0.656, 1.607], [9.453, 5.691, 7.893], [5.647, 2.153, 7.963], [8.106, 3.753, 3.52], [2.598, 0.264, 5.526], [6.629, 0.642, 9.88], [8.946, 7.967, 6.133], [10.122, 4.155, 5.547], [10.587, 1.998, 7.12], [0.237, 4.018, 8.74], [10.378, 1.217, 9.733], [0.24, 9.826, 5.96], [2.074, 6.481, 8.72], [0.941, 2.4, 4.624], [6.345, 7.821, 6.01], [1.778, 2.562, 10.523], [3.575, 9.123, 1.859], [1.044, 8.455, 2.306], [4.139, 6.711, 5.377], [3.849, 0.913, 2.784], [5.303, 4.314, 3.257], [5.288, 9.329, 10.034], [3.233, 0.169, 10.687], [8.145, 2.172, 6.403], [4.512, 2.109, 5.694], [7.033, 6.095, 4.152], [0.578, 4.716, 3.478], [10.694, 7.999, 8.345], [2.919, 4.103, 4.55], [6.004, 4.647, 9.703], [3.172, 1.65, 8.134], [10.115, 2.822, 1.642], [7.198, 5.192, 6.816], [6.887, 5.466, 1.387], [10.715, 9.819, 0.357]], "Ta": [[7.766, 0.123, 3.303], [3.476, 4.581, 2.77], [1.84, 9.577, 1.087], [5.941, 5.941, 5.641], [3.095, 1.915, 0.791], [7.005, 9.789, 0.167]]}}, "structure_relaxed_by_dft": {"cubic_cell_side_angstrom": 10.758, "positions_angstrom": {"Ge": [[1.148, 4.181, 5.26], [1.924, 10.06, 6.776], [4.082, 2.981, 7.27], [6.816, 4.016, 2.412], [4.576, 10.043, 2.805], [4.313, 4.903, 10.157], [8.102, 6.565, 1.022]], "Hf": [[8.564, 7.38, 4.185], [0.644, 6.495, 2.418], [4.628, 0.401, 9.048], [3.637, 7.998, 9.44], [1.202, 2.216, 8.552], [9.961, 3.144, 3.512], [9.651, 0.608, 5.948], [7.567, 5.701, 8.71], [4.421, 8.62, 6.175], [3.05, 5.736, 7.093], [2.903, 1.829, 4.38], [9.35, 3.646, 7.336], [6.642, 2.662, 9.969], [10.349, 9.794, 9.165], [10.256, 1.071, 0.86], [0.22, 7.659, 6.234], [7.597, 8.992, 7.299], [6.404, 1.216, 6.044], [0.175, 5.997, 9.334]], "O": [[4.826, 9.503, 4.426], [7.059, 7.544, 8.502], [4.702, 4.542, 6.53], [2.243, 8.324, 6.286], [9.068, 10.385, 7.613], [2.566, 2.87, 2.489], [3.523, 4.283, 8.706], [8.868, 6.169, 10.268], [3.524, 9.684, 7.884], [9.241, 6.596, 2.334], [1.918, 8.662, 10.195], [8.367, 9.415, 9.718], [10.56, 7.185, 4.336], [7.203, 8.045, 0.938], [1.301, 5.852, 6.056], [6.133, 10.304, 1.988], [4.207, 6.551, 10.623], [2.703, 6.221, 2.585], [8.371, 0.253, 1.346], [2.156, 3.534, 6.82], [0.589, 6.038, 0.505], [3.826, 4.055, 0.877], [5.886, 10.24, 7.177], [8.128, 3.53, 8.97], [6.793, 2.773, 1.187], [1.153, 0.01, 8.194], [4.616, 2.134, 10.344], [4.392, 7.165, 7.777], [8.091, 9.05, 3.368], [7.807, 10.498, 5.412], [9.387, 1.079, 3.81], [6.444, 1.288, 3.997], [1.404, 0.675, 1.627], [9.428, 5.683, 7.84], [5.644, 2.15, 7.94], [8.08, 3.726, 3.537], [2.634, 0.209, 5.482], [6.614, 0.641, 9.832], [8.916, 7.95, 6.109], [10.08, 4.141, 5.509], [10.557, 1.995, 7.087], [0.236, 4.011, 8.718], [10.333, 1.22, 9.687], [0.248, 9.785, 5.919], [2.075, 6.479, 8.707], [0.925, 2.349, 4.608], [6.321, 7.775, 6.005], [1.766, 2.555, 10.496], [3.547, 9.059, 1.834], [1.019, 8.454, 2.321], [4.121, 6.679, 5.361], [3.844, 0.895, 2.772], [5.286, 4.319, 3.318], [5.26, 9.296, 10.002], [3.222, 0.168, 10.674], [8.122, 2.168, 6.367], [4.491, 2.091, 5.676], [7.029, 6.093, 4.104], [0.619, 4.694, 3.46], [10.651, 7.963, 8.327], [2.909, 4.074, 4.565], [5.985, 4.639, 9.671], [3.171, 1.633, 8.115], [10.061, 2.872, 1.607], [7.188, 5.151, 6.767], [6.843, 5.435, 1.387], [10.643, 9.819, 0.389]], "Ta": [[7.735, 0.132, 3.267], [3.457, 4.587, 2.79], [1.81, 9.573, 1.084], [5.927, 5.901, 5.587], [3.095, 1.924, 0.802], [6.978, 9.752, 0.149]]}}, "run_times": ["melt and quench on the learned potential PET-MAD-S 1.6 (with VASP's single points, to correct its pressure), 6 runs (99 atoms): 6,702 to 9,359 s each on 4 vCPUs (AMD EPYC).", "r²SCAN+rVV10 relaxation in VASP, 6 runs (99 atoms): 515 to 2,202 s each on 16 vCPUs (AMD EPYC, Intel Xeon).", "r²SCAN response to a field in VASP, 4 runs (99 atoms): 994 to 2,669 s each on 16 vCPUs (AMD EPYC, Intel Xeon).", "r²SCAN+rVV10 force constants in VASP, 4 runs (99 atoms): 903 to 2,038 s each on 16 vCPUs (AMD EPYC, Intel Xeon).", "r²SCAN+rVV10 elastic constants in VASP, 6 runs (99 atoms): 2,076 to 3,115 s each on 16 vCPUs (AMD EPYC, Intel Xeon).", "HSE06 levels in VASP, 4 runs (99 atoms): 216 to 459 s each on 16 vCPUs (AMD EPYC).", "r²SCAN optical spectrum in VASP, 4 runs (99 atoms): 481 to 1,182 s each on 16 vCPUs (AMD EPYC, Intel Xeon)."]}